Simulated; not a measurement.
{"formula": "Y6In2Al", "space_group": "P-62m", "property": "relaxed structure and formation energy", "method": {"name": "r²SCAN", "program": "dft", "known_error": "On alloys and other crystals with few anions or none in our tests, it missed measured formation enthalpies by 0.05 eV per atom and volumes by 1.5% on average. Its competing phases and elements may have used any of our builds. Put on one zero, their energies agreed within 0.13 meV per atom in nine of ten, but about one magnetic run in fifty ended in another state."}, "notes": ["The hull is built from a list of measured and predicted phases of these elements, in the same method. Most of those were relaxed by a learned potential and then loosely by DFT, which in a few left the potential's cell as it was.", "In our tests the cohesive energies of 22 transition metals missed by 0.4 eV per atom on average, and a compound carries its elements' errors in proportion.", "The states at the Fermi level are averaged over about 0.1 eV.", "A label such as Y1 counts that element's sites, in the structure's order.", "The formation energy is relative to hcp Y (ferromagnetic in r²SCAN, unlike the real metal; the moments lower that metal by about 40 meV per Y atom), tetragonal In and fcc Al.", "Our list of phases has no other structure of this formula, so none was compared.", "r²SCAN can give a metal moments that are too large, or that the real one lacks, and can choose the wrong order."], "structure": {"cell": {"a": 8.633, "c": 4.038}, "sites": [["Y", "3f", 0.259, 0, 0], ["Y", "3g", 0.6033, 0, 0.5], ["In", "2c", "1/3", "2/3", 0], ["Al", "1b", 0, 0, 0.5]], "relaxed_in": "r²SCAN", "before_relaxation": {"source": "a calculated one from the Alexandria database", "space_group": "P-62m", "cell": {"a": 8.8, "c": 3.838}, "sites": [["Y", "3f", 0.2734, 0, 0], ["Y", "3g", 0.6154, 0, 0.5], ["In", "2c", "1/3", "2/3", 0], ["Al", "1b", 0, 0, 0.5]]}}, "values": {"formation_energy_eV_per_atom": -0.44, "energy_above_hull_meV_per_atom": 8, "cohesive_energy_eV_per_atom": 4.12, "band_gap_eV": 0.0, "states_at_fermi_level_per_eV_per_atom": 0.65, "unenhanced_sommerfeld_coefficient_mJ_per_K2_per_mol_of_atoms": 1.54, "density_g_per_cm3": 5.03, "volume_Å3_per_atom": 28.96, "magnetic_order": "ferromagnetic", "kind_of_order_is_decided_in_this_method": true, "net_moment_μB_per_formula_unit": 4.65, "dimensions_of_bonding": 3, "is_polar": false, "nearest_neighbours_Å": {"Y–Al": 3.01, "Y–In": 3.25}, "neighbours": {"Y1": "2 Al at 3.01 Å, 2 In at 3.25 Å and 6 Y (2 at 3.59 and 4 at 3.63 Å)", "Y2": "4 In at 3.33 Å, 1 Al at 3.42 Å and 8 Y (2 at 3.59, 4 at 3.63 and 2 at 4.04 Å)", "In": "9 Y (3 at 3.25 and 6 at 3.33 Å)", "Al": "9 Y (6 at 3.01 and 3 at 3.42 Å)"}, "lowest_mixture_of_other_formulas": [{"formula": "Y2In", "space_group": "P6_3/mmc", "share_of_atoms": 0.5, "formation_energy_eV_per_atom": -0.495, "structure_is_from": "the Materials Project"}, {"formula": "Y5InAl2", "space_group": "I4/mcm", "share_of_atoms": 0.444, "formation_energy_eV_per_atom": -0.451, "structure_is_from": "Alexandria"}, {"formula": "Y", "share_of_atoms": 0.056}], "energy_above_that_mixture_meV_per_atom": 8}, "notes_on_the_results": {"notes": ["DFT reaches this structure both by itself and after a learned potential has taken the relaxation's first steps. No distortion of lower symmetry was looked for, except any that an order of spins or orbitals brings, so the crystal may be unstable against one."]}, "run_times": {"relaxation_and_ground_state": ["The learned potential PET-MAD, first guess at the structure, which DFT may not use (9 atoms): 17 s on 4 vCPUs (Intel Xeon).", "r²SCAN single point, 8 runs: from 11 s (9 atoms, 250 k-points, light settings) to 49 s (9 atoms, 432 k-points, spin-polarised) on 4 vCPUs, summing to 3.5 min.", "r²SCAN single point, 6 runs (spin-polarised): from 18 s (9 atoms, 250 k-points, light settings) to 90 s (18 atoms, 180 k-points, light settings) on 16 vCPUs (AMD EPYC), summing to 4.2 min.", "r²SCAN relaxation, 4 runs (spin-polarised): from 15 s (9 atoms, 225 k-points, 6 steps) to 82 s (18 atoms, 216 k-points, 4 steps) on 16 vCPUs (AMD EPYC), summing to 3.6 min.", "r²SCAN relaxation (9 atoms, 63 k-points, spin-polarised, 5 steps): 35 s on 4 vCPUs (AMD EPYC).", "r²SCAN single point with band energies (9 atoms, 432 k-points, bands at 98 k-points, spin-polarised): 21 s on 16 vCPUs (AMD EPYC).", "Together these used 2.5 vCPU-hours."]}}